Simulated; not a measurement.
{"formula": "Fe2Pd5Pt4", "space_group": "P2/m", "property": "plasma frequency and Fermi velocity", "method": {"name": "r²SCAN", "program": "The DFT code and BoltzTraP2 26.3.1", "known_error": "In our tests on 28 metals, its plasma frequencies missed the measured ones by 13% in the median and were mostly too high, most of all in the magnets Fe and FeSn, at 1.7 and 2.6 times the measured."}, "notes": ["BoltzTraP2 interpolated the bands from 900 irreducible k-points. The sums over the Fermi surface are at 300 K, without spin–orbit coupling. The plasma frequency is Drude's, unscreened. All electrons are taken to have one mean free path λ, which isn't calculated. Correlations that make electrons heavier are left out.", "These are the figures of the magnetic order that is given, and can change much with that order.", "The remaining notes are on the crystal's structure and ground state.", "r²SCAN puts the magnetic metals Cr, Fe and Co too low in energy beside many of their compounds, so one that has been made can seem unstable, most of all where that element is among its competing phases.", "r²SCAN can give a metal moments that are too large, or that the real one lacks, and can choose the wrong order."], "structure": {"cell": {"a": 6.882, "b": 2.719, "c": 8.812, "beta": 94.43}, "sites": [["Fe", "2m", 0.4294, 0, 0.3613], ["Pd", "1a", 0, 0, 0], ["Pd", "2m", 0.0564, 0, 0.3106], ["Pd", "2m", 0.3247, 0, 0.8418], ["Pt", "2n", 0.2457, 0.5, 0.5633], ["Pt", "2n", 0.319, 0.5, 0.1192]], "relaxed_in": "r²SCAN", "starting_structure": "a calculated one from the Alexandria database"}, "values": {"plasma_frequency_eV": 4.42, "rms_fermi_velocity_1e5_m_per_s": 3.53, "resistivity_times_mean_free_path_1e-16_ohm_m2": 10.8, "lowest_plasma_frequency_eV": 3.17, "highest_plasma_frequency_eV": 6.01, "resistivity_times_mean_free_path_along_best_axis_1e-16_ohm_m2": 6.1, "resistivity_times_mean_free_path_along_worst_axis_1e-16_ohm_m2": 18.6, "spin_polarisation_of_current_percent": 20}, "ground_state": {"method": "r²SCAN", "program": "dft", "energy_above_hull_meV_per_atom": 86, "magnetic_order": "ferromagnetic"}, "notes_on_the_results": {"notes": ["The plasma frequency is 6.01 eV along b, 3.53 at 12° from c and 3.17 at 12° from the normal to the bc plane, with a root mean square of 4.42.", "The resistivity times λ is 6.10 × 10⁻¹⁶ Ω m² along b, 16.4 along c and 18.6 normal to the bc plane, with a harmonic mean of 10.8.", "The mean plasma frequency is 3.43 eV for the majority spin and 2.79 eV for the minority spin, which add in squares. In these sums the two spins have 0.27 and 0.63 states per eV and atom, with root-mean-square velocities of 5.00 and 2.67 × 10⁵ m/s. With one relaxation time, the current's spin polarisation is 20%, in favour of the majority spin."]}, "run_times": {"this_property": ["r²SCAN single point with band energies, 8 runs (11 atoms, 576 k-points, spin-polarised): from 27 s (bands at 175 k-points) to 2.1 min (bands at 300 k-points) on 16 vCPUs, summing to 10 min.", "BoltzTraP2, band interpolation and Boltzmann transport, 3 runs (11 atoms): from 13 s (31 bands, 126 irreducible k-points) to 18 s (31 bands, 900 irreducible k-points) on 4 vCPUs (AMD EPYC), summing to 45 s.", "Together these used 2.8 vCPU-hours."]}}